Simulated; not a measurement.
{"formula": "MnInAlSe4", "space_group": "I-4", "property": "refractive index and optical absorption", "method": {"name": "r²SCAN+rVV10 by independent particles, moved to HSE06's gap, without excitons, local fields, phonons or spin–orbit coupling", "program": "dft", "known_error": "We have no test on magnets, and in our tests on 54 other crystals with direct gaps over 1.2 eV, it missed the refractive index measured below the gap by 3% on average."}, "notes": ["In a magnet one shift for all transitions is crude, and those within an ion's own shell, which colour many such crystals, are missing.", "Spin–orbit coupling, which is left out, may change the gap and this spectrum.", "The onsets share the error of HSE06's gap. In our tests on eight chalcogenides of divalent manganese, HSE06 missed the measured gap by 0.3 eV on average, and was about 1 eV too narrow in the one oxide.", "The remaining notes are on the crystal's structure and ground state.", "Without a U, the gap in r²SCAN+rVV10 of a compound with moments on an open d shell can be several times too narrow.", "r²SCAN+rVV10 can choose the wrong magnetic order, or give one to a crystal that really has none."], "caution": "Some of these results are doubtful; see the notes after them.", "structure": {"cell": {"a": 5.818, "c": 10.932}, "sites": [["Mn", "2a", 0, 0, 0], ["In", "2b", 0, 0, 0.5], ["Al", "2c", 0, 0.5, 0.25], ["Se", "8g", 0.2473, 0.2433, 0.1401]], "relaxed_in": "r²SCAN+rVV10", "starting_structure": "a calculated one, made by putting other elements into a structure from the Materials Project or the Crystallography Open Database and relaxing it with the learned potential PET-OMat"}, "values": {"refractive_index_at_long_wavelengths": 2.43, "electronic_permittivity": 5.91, "refractive_index_at_589_nm": 2.61, "refractive_index_at_589_nm_by_polarisation": {"across c": 2.61, "along c": 2.6}, "birefringence_at_long_wavelengths": 0.011, "birefringence_at_589_nm": 0.02, "abbe_number": null, "onset_of_direct_absorption_at_1_per_μm_eV": 2.67, "onset_above_band_gap_eV": 0.09, "onset_of_direct_absorption_at_10_per_μm_eV": 3.31, "direct_absorption_at_589_nm_per_μm": 0, "efficiency_of_an_ideal_solar_cell_0.5_μm_thick_by_direct_absorption_percent": 9.5}, "ground_state": {"method": "r²SCAN+rVV10", "program": "dft", "energy_above_hull_meV_per_atom": 0, "magnetic_order": "antiferromagnetic"}, "notes_on_the_results": {"notes": ["Every transition is moved up by 0.65 eV, which makes the least direct gap 2.58 eV, as in HSE06. That is also its band gap.", "The transition across r²SCAN+rVV10's least direct gap is allowed: its Kane energy 2|p|²/m is 1.58 eV, as a mean over polarisations (2.2 across c and 0.31 along c). Another strong transition lies only 0.12 eV higher, and isn't counted.", "Some polarisation reaches 1 per μm at 2.59 eV, and at 2.79 eV all of them do, a spread of 0.20 eV. By axis, it is first reached at 2.63 eV across c and 2.77 eV along c.", "Up to 10 eV, the mean ε₂, smoothed, has a peak of 8.8 at 6.6 eV.", "The mean index rises by 0.1981 from 656 to 486 nm, for an Abbe number of 8.1, which doesn't count, since the crystal absorbs at or near those wavelengths.", "Sunlight (AM1.5G) offers 5.3 mA/cm² above the band gap of 2.58 eV, of which a film 500 nm thick on a mirror, with no reflection at its front, absorbs 4.5. With only the radiative loss of a perfect absorber with that gap, a film's efficiency would be 9.5%.", "The order of its spins splits polarisations that the given structure makes alike, so the spread of the onsets is unsure, and the birefringence may owe something to that order."]}, "run_times": {"this_property": ["HSE06 single point with band energies (14 atoms, 24 k-points, bands at 4 k-points, spin-polarised): 86 s on 16 vCPUs (AMD EPYC).", "r²SCAN+rVV10 single point with independent-particle optics, 2 runs (14 atoms, 128 k-points, spin-polarised): 2.1 min (1 k-point for the optics, 36 empty bands) and 26 min (77 empty bands) on 16 vCPUs (AMD EPYC).", "Together these used 7.9 vCPU-hours."]}}